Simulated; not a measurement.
{"formula": "RbMoCl6", "space_group": "Cm", "property": "band gap", "method": {"name": "HSE06, without phonons or spin–orbit coupling", "program": "dft", "known_error": "In our one test on a magnet of a 4d or 5d metal HSE06's gap was about 2 eV wider than the measured one, and in 44 magnetic insulators of 3d metals it missed by 0.7 eV on average."}, "notes": ["Whether the gap is direct is judged in the zone of the magnetic cell, which is twice as large as the crystal's primitive cell and folds its bands.", "An atomic sphere holds only a third to three quarters of a 4d or 5d ion's spin.", "The remaining notes are on the crystal's structure and ground state.", "r²SCAN+U+rVV10 can choose the wrong magnetic order, or give one to a crystal that really has none.", "With a U, an order of the d orbitals can distort a crystal far more than it really does."], "caution": "The crystal's structure or ground state is in some doubt; see the notes after the results.", "structure": {"cell": {"a": 11.156, "b": 7.213, "c": 8.031, "beta": 133.89}, "sites": [["Rb", "2a", 0, 0, 0], ["Mo", "2a", 0.4746, 0, 0.6907], ["Cl", "2a", 0.45, 0, 0.3837], ["Cl", "2a", 0.4998, 0, 0.0023], ["Cl", "4b", 0.1813, 0.2675, 0.8745], ["Cl", "4b", 0.2678, 0.2317, 0.5133]], "relaxed_in": "r²SCAN+U+rVV10 (U = 2.7 eV on Mo)", "starting_structure": "a calculated one, made by putting other elements into a structure from the Materials Project or the Crystallography Open Database and relaxing it with the learned potential PET-OMat"}, "values": {"band_gap_eV": 1.49, "gap_type": "indirect, but nearly direct", "least_direct_gap_eV": 1.52, "sizes_of_the_largest_moments_within_atomic_spheres_μB": {"Mo": 0.69}}, "ground_state": {"method": "r²SCAN+U+rVV10", "program": "dft", "energy_above_hull_meV_per_atom": 28, "band_gap_eV": 1.06, "magnetic_order": "antiferromagnetic"}, "notes_on_the_results": {"notes": ["The remaining notes are on the crystal's structure and ground state.", "The crystal's relaxation began in space group F-43m with 8 atoms in the primitive cell, and didn't keep that symmetry.", "Another structure of this formula, one built by analogy with a form of CsWCl₆, in space group C2/c, lies 26 meV per atom below the crystal.", "The gap in r²SCAN+U+rVV10 may be too narrow, but a U on Mo or W can also open a gap in a crystal that is really a metal."]}, "run_times": {"this_property": ["HSE06 single point with band energies, 2 runs (16 atoms, 18 k-points, bands at 10 k-points, spin-polarised): 50 s to 2.3 min each on 16 vCPUs.", "PBEsol+U single point, 2 runs (16 atoms, 8 k-points, spin-polarised): 14 to 16 s each on 4 vCPUs (Intel Xeon).", "PBEsol+U search for the lowest filling of the orbitals (16 atoms, 8 k-points, spin-polarised, light settings): 98 s on 4 vCPUs (Intel Xeon).", "Together these used 58 vCPU-minutes."]}}